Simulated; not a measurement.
{"formula": "K3Ho3NpS8", "space_group": "R-3m", "property": "relaxed structure and formation energy", "method": {"name": "r²SCAN+rVV10", "program": "Our DFT code, and our DFT code for spin–orbit coupling", "known_error": "On compounds of Pa to Cm in our tests, with or without rVV10, it missed over 50 measured formation enthalpies by 0.07 to 0.08 eV per atom and 147 volumes by 2.2% on average."}, "notes": ["A learned potential took the relaxation's first steps, and DFT finished it. No distortion of lower symmetry was looked for, except any that an order of spins or orbitals brings, so the crystal may be unstable against one.", "The values with spin–orbit coupling rest on a further run, with no atom moved and the spins started along c. All the others leave it out. With Pa to Cm we haven't tested the coupling's effect on the formation energy against measurement, and it can differ much between functionals and between programs.", "The hull is built from a list of measured and predicted phases of these elements, in the same method. Most of those were relaxed by a learned potential and then loosely by DFT, which in a few left the potential's cell as it was.", "A label such as S1 counts that element's sites, in the structure's order.", "Our list of phases has no other structure of this formula, so none was compared.", "Ho is calculated as trivalent, with its 4f electrons held in the core, so their moment and levels are left out. Its PAW file is pslibrary's, regenerated with an added f projector that was set by agreement with VASP.", "A partly filled 5f shell has several states in r²SCAN, and a calculation can end in one that is up to 0.1 eV per atom above the lowest, with another gap and another ranking of the magnetic orders.", "The moments on neptunium are the spins alone, without the orbital moment, which opposes the spin and is usually as large or larger. The real moments on neptunium, and their order, may be quite different, or they may vanish.", "Neptunium has no stable isotope, so this crystal is radioactive.", "With spin–orbit coupling a gap in r²SCAN+rVV10 is usually too narrow, so it needn't be nearer the real one than the gap without.", "r²SCAN+rVV10 can choose the wrong magnetic order, or give one to a crystal that really has none."], "caution": "Some of these results are doubtful; see the notes after them.", "values": {"formation_energy_eV_per_atom": -2.122, "energy_above_hull_meV_per_atom": 11, "band_gap_eV": 1.51, "gap_is_direct": false, "least_direct_gap_eV": 1.62, "density_g_per_cm3": 4.55, "volume_Å3_per_atom": 26.88, "magnetic_order_without_4f_moments": "antiferromagnetic", "kind_of_order_is_decided_in_this_method": false, "net_moment_without_4f_moments_μB_per_formula_unit": 0.0, "formation_energy_with_spin_orbit_eV_per_atom": -2.12, "band_gap_with_spin_orbit_eV": 1.33, "dimensions_of_bonding": 3, "is_polar": false, "nearest_neighbours_Å": {"Np–S": 2.71, "Ho–S": 2.73, "K–S": 3.18}, "neighbours": {"K": "6 S at 3.18 Å [KS₆ octahedron, angles 77 to 103°]", "Ho": "6 S at 2.73 Å [HoS₆ octahedron, angles 85 to 95°]", "Np": "6 S at 2.71 Å [NpS₆ octahedron, angles 86 to 94°]", "S1": "3 Ho at 2.73 Å and 3 K at 3.18 Å", "S2": "1 Np at 2.71 Å, 2 Ho at 2.73 Å and 2 K at 3.18 Å"}, "shortest_distances_of_other_pairs_Å": {"K–K": 3.98, "Ho–Ho": 3.98, "Ho–Np": 3.98}, "lowest_mixture_of_other_formulas": [{"formula": "KHoS2", "space_group": "R-3m", "share_of_atoms": 0.759, "formation_energy_eV_per_atom": -2.203, "structure_is_from": "the Materials Project"}, {"formula": "Np3S5", "space_group": "Pnma", "share_of_atoms": 0.123, "formation_energy_eV_per_atom": -2.07, "structure_is_from": "the Materials Project"}, {"formula": "KNp2S6", "space_group": "Immm", "share_of_atoms": 0.092, "formation_energy_eV_per_atom": -1.556, "structure_is_by_analogy": true}, {"formula": "Ho2S3", "space_group": "Pnma", "share_of_atoms": 0.026, "formation_energy_eV_per_atom": -2.427, "structure_is_from": "the Materials Project"}], "energy_above_that_mixture_meV_per_atom": 11}, "structure": {"cell": {"a": 7.961, "c": 22.035}, "sites": [["K", "9d", 0.5, 0, 0.5], ["Ho", "9e", 0.5, 0, 0], ["Np", "3a", 0, 0, 0], ["S", "6c", 0, 0, 0.2662], ["S", "18h", 0.1653, 0.8347, 0.0663]], "relaxed_in": "r²SCAN+rVV10", "before_relaxation": {"source": "a calculated one from the Alexandria database", "space_group": "R-3m", "cell": {"a": 8.027, "c": 22.424}, "sites": [["K", "9d", 0.5, 0, 0.5], ["Ho", "9e", 0.5, 0, 0], ["Np", "3a", 0, 0, 0], ["S", "6c", 0, 0, 0.2669], ["S", "18h", 0.1645, 0.8355, 0.065]]}}, "notes_on_the_results": {"notes": ["Through its 6 S, Ho shares edges with 4 Ho and 2 Np. Through its 6 S, Np shares edges with 6 Ho. That count leaves out K.", "The formation energy is relative to bcc K, hcp Ho (with weak ferromagnetic 5d moments in r²SCAN+rVV10; another order or stacking of that metal may lie slightly lower), α-Np and orthorhombic S₈.", "Formation energies here have false steps from one lanthanide to the next. The energy above the hull mostly cancels these steps. These calculations overstate the lanthanides' contraction. In our r²SCAN tests against measured cells, insulators' volumes were typically 2% too large with Pr or Nd and 1 to 2% too small with Dy to Tm, against 0.5% too large with Y, La or Lu.", "The magnetic order is undecided, since the states that were compared may fill their orbitals differently.", "Its gap is called direct or indirect in the zone of the magnetic cell, which is twice as large as the crystal's primitive cell and folds its bands. r²SCAN puts the filled 5f levels of neptunium too high and the empty ones too low, so the real gap may be much wider than r²SCAN's.", "The earlier builds can't add it with PAW files that hold 4f electrons in the core. The runs started from the ground state's moments, but not from its filling of the f orbitals, and may have ended in another. The two runs' gaps are 1.41 eV with the coupling and 1.59 eV without it, and the gap that is given adds that change to the ground state's own. The run with the coupling was started afresh, and also from the state without it. The starts ended within 0.1 meV per atom of each other, and the first is given."]}, "run_times": {"relaxation_and_ground_state": ["The learned potential PET-OMat, first guess at the structure, which DFT may not use (15 atoms): 8 s on 4 vCPUs (Intel Xeon).", "Our DFT code, r²SCAN+rVV10 single point (15 atoms, 25 k-points, spin-polarised): 49 s on 4 vCPUs (Intel Xeon).", "Our DFT code, r²SCAN+rVV10 single point, 12 runs (spin-polarised): from 19 s (15 atoms, 4×4×4 k-mesh, light settings) to 6.0 min (30 atoms, 64 k-points) on 16 vCPUs, summing to 20 min.", "Our DFT code, r²SCAN+rVV10 relaxation, 3 runs (spin-polarised): from 2.6 min (15 atoms, 100 k-points, 6 steps) to 3.8 min (30 atoms, 15 k-points, 4 steps) on 16 vCPUs (Intel Xeon), summing to 9.1 min.", "Our DFT code, r²SCAN+rVV10 single point with band energies, 2 runs (30 atoms, 64 k-points, spin-polarised): 4.4 min (bands at 49 k-points) and 4.9 min (bands at 50 k-points) on 16 vCPUs (Intel Xeon).", "Our DFT code, r²SCAN+rVV10 single point with band energies (30 atoms, 15 k-points, bands at 10 k-points, spin-polarised): 83 s on 16 vCPUs (Intel Xeon).", "Our DFT code, r²SCAN+rVV10+SOC single point with band energies, 2 runs (30 atoms, 15 k-points, bands at 10 k-points, with a search for the band edges over many further k-points): 5.2 min and 8.2 min (after an SCF without the coupling) on 16 vCPUs (Intel Xeon).", "Together these used 14 vCPU-hours."]}}